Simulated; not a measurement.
{"series": "Fluorite oxides with 4 Y on cation sites and 2 anion vacancies, in a cell of 32 formula units, as a (111) film at 0% strain", "what_changes": "the host", "about": "These values are gathered from the members' own records, and the series may have further members that aren't given here. A pair of members is compared in the methods that have both. The methods disagree on it if two put it in opposite orders, each by more than any stated margin, and it's otherwise too close to tell if one is within that margin. Signs are counted likewise. A percentage is null where the mean size is within the margin. Agreement between methods doesn't show that they're right.", "quantities": [{"quantity": "the monoclinic (P2₁/c) phase's energy over that of the polar phase in the film's named orientation, in meV per formula unit", "methods_and_checks": ["DFT, from structures that the learned potential PET-MAD proposed. Each semilocal functional has its own relaxations, and any other method is a single point on those of r²SCAN+rVV10. A film is a bulk cell, strained from its own composition's stress-free polar phase. This phase takes its lowest orientation on that plane in r²SCAN+rVV10, while the polar one that it's set against isn't turned. The other methods mostly keep that orientation, which needn't be their lowest. The nearest checks against measurements follow, for r²SCAN+rVV10. The tetragonal phase's energy over the monoclinic's at 0 K, against the heats of that change in hot HfO2 and ZrO2: 28% too high on 2 values (mark 30%); the change is 98% off. This missed our marks. Whether the dopants with which one lab found a high remanent polarisation (Y, La, Sr, Ba, Nd, Sm and Er) favour polar over monoclinic HfO2, at 6.25%, more than those with a low one (Al, Ga, In, Mg, Co and Ni): 42 of 42 pairs go the right way. This met our marks. The order within either group wasn't tested. Which way HfO2's phases move with more Y, Sr, Ba, Mg or Ce, against experiment: 5 of 6 go the right way. This met our marks. The wrong one is Mg's."], "members": [{"member": "Hf0.5Zr0.5O2", "note": "Its own record lists a doubt. The cell that is listed as the monoclinic phase is strongly distorted, and lies 27% of the way to the polar phase.", "r²SCAN": 79.5, "PBEsol": 75.8, "LDA": 82.9, "HSE06": 88.8}, {"member": "HfO2", "note": "Its own record lists a doubt. The cell that is listed as the monoclinic phase is strongly distorted, and lies 27% of the way to the polar phase.", "r²SCAN": 83.4, "PBEsol": 79.4, "LDA": 86.0, "HSE06": 97.6}, {"member": "ZrO2", "note": "Its own record lists a doubt. Of two searches for the stress-free polar phase, before any neutral vacancy was added, the less distorted cell was kept, which lay 15% of the way to another phase or variant. The other, at 28%, was 20 meV per formula unit lower in r²SCAN+rVV10. The cell that is listed as the monoclinic phase is strongly distorted, and lies 28% of the way to the polar phase.", "r²SCAN": 57.7, "PBEsol": 54.1, "LDA": 58.8, "HSE06": 59.9}]}, {"quantity": "the tetragonal (P4₂/nmc) phase's energy over that of the polar phase in the film's named orientation, in meV per formula unit", "methods_and_checks": ["DFT, from structures that the learned potential PET-MAD proposed. Each semilocal functional has its own relaxations, and any other method is a single point on those of r²SCAN+rVV10. A film is a bulk cell, strained from its own composition's stress-free polar phase. This phase takes its lowest orientation on that plane in r²SCAN+rVV10, while the polar one that it's set against isn't turned. The other methods mostly keep that orientation, which needn't be their lowest. The nearest checks against measurements follow, for r²SCAN+rVV10. The tetragonal phase's energy over the monoclinic's at 0 K, against the heats of that change in hot HfO2 and ZrO2: 28% too high on 2 values (mark 30%); the change is 98% off. This missed our marks. Whether the dopants with which one lab found a high remanent polarisation (Y, La, Sr, Ba, Nd, Sm and Er) favour polar over monoclinic HfO2, at 6.25%, more than those with a low one (Al, Ga, In, Mg, Co and Ni): 42 of 42 pairs go the right way. This met our marks. The order within either group wasn't tested. Which way HfO2's phases move with more Y, Sr, Ba, Mg or Ce, against experiment: 5 of 6 go the right way. This met our marks. The wrong one is Mg's."], "members": [{"member": "Hf0.5Zr0.5O2", "note": "Its own record lists a doubt. The cell that is listed as tetragonal is so only on average. It has distorted with the cell's own period, and only 29% of the Hf and Zr that could have eight bonds keep them. An undistorted tetragonal phase would lie higher.", "r²SCAN": -15.2, "PBEsol": -19.9, "LDA": -32.0, "HSE06": -15.8}, {"member": "HfO2", "note": "Its own record lists a doubt. The cell that is listed as tetragonal is so only on average. It has distorted with the cell's own period, and only 57% of the Hf and Zr that could have eight bonds keep them. An undistorted tetragonal phase would lie higher.", "r²SCAN": 0.2, "PBEsol": -6.0, "LDA": -18.5, "HSE06": -4.6}, {"member": "ZrO2", "note": "Its own record lists a doubt. Of two searches for the stress-free polar phase, before any neutral vacancy was added, the less distorted cell was kept, which lay 15% of the way to another phase or variant. The other, at 28%, was 20 meV per formula unit lower in r²SCAN+rVV10.", "r²SCAN": -38.5, "PBEsol": -43.3, "LDA": -64.2, "HSE06": -37.4}]}, {"quantity": "the best-oriented polar phase's energy over that of the polar phase in the film's named orientation, in meV per formula unit", "methods_and_checks": ["DFT, from structures that the learned potential PET-MAD proposed. Each semilocal functional has its own relaxations, and any other method is a single point on those of r²SCAN+rVV10. A film is a bulk cell, strained from its own composition's stress-free polar phase. This phase takes its lowest orientation on that plane in r²SCAN+rVV10, while the polar one that it's set against isn't turned. The other methods mostly keep that orientation, which needn't be their lowest. The nearest checks against measurements follow, for r²SCAN+rVV10. The tetragonal phase's energy over the monoclinic's at 0 K, against the heats of that change in hot HfO2 and ZrO2: 28% too high on 2 values (mark 30%); the change is 98% off. This missed our marks. Whether the dopants with which one lab found a high remanent polarisation (Y, La, Sr, Ba, Nd, Sm and Er) favour polar over monoclinic HfO2, at 6.25%, more than those with a low one (Al, Ga, In, Mg, Co and Ni): 42 of 42 pairs go the right way. This met our marks. The order within either group wasn't tested. Which way HfO2's phases move with more Y, Sr, Ba, Mg or Ce, against experiment: 5 of 6 go the right way. This met our marks. The wrong one is Mg's."], "members": [{"member": "Hf0.5Zr0.5O2", "r²SCAN+rVV10": 0.0, "r²SCAN": 0.0, "PBEsol": 0.0, "LDA": 0.0, "HSE06": 0.0}, {"member": "HfO2", "r²SCAN+rVV10": 0.0, "r²SCAN": 0.0, "PBEsol": 0.0, "LDA": 0.0, "HSE06": 0.0}, {"member": "ZrO2", "note": "Its own record lists a doubt. Of two searches for the stress-free polar phase, before any neutral vacancy was added, the less distorted cell was kept, which lay 15% of the way to another phase or variant. The other, at 28%, was 20 meV per formula unit lower in r²SCAN+rVV10.", "r²SCAN+rVV10": 0.0, "r²SCAN": 0.0, "PBEsol": 0.0, "LDA": 0.0, "HSE06": 0.0}], "agreement": {"margin": 2.0, "all methods": {"on_each_member's_sign": {"agree": 0, "disagree": 0, "too_close_to_tell": 3}, "on_each_pair's_order": {"agree": 0, "disagree": 0, "too_close_to_tell": 3}}, "r²SCAN against r²SCAN+rVV10": {"on_each_member's_sign": {"agree": 0, "disagree": 0, "too_close_to_tell": 3}, "on_each_pair's_order": {"agree": 0, "disagree": 0, "too_close_to_tell": 3}, "mean_difference": 0.0, "mean_absolute_difference_as_percent_of_the_mean_size": null, "mean_absolute_difference_in_changes_between_members_as_percent_of_their_mean_size": null}, "PBEsol against r²SCAN+rVV10": {"on_each_member's_sign": {"agree": 0, "disagree": 0, "too_close_to_tell": 3}, "on_each_pair's_order": {"agree": 0, "disagree": 0, "too_close_to_tell": 3}, "mean_difference": 0.0, "mean_absolute_difference_as_percent_of_the_mean_size": null, "mean_absolute_difference_in_changes_between_members_as_percent_of_their_mean_size": null}, "LDA against r²SCAN+rVV10": {"on_each_member's_sign": {"agree": 0, "disagree": 0, "too_close_to_tell": 3}, "on_each_pair's_order": {"agree": 0, "disagree": 0, "too_close_to_tell": 3}, "mean_difference": 0.0, "mean_absolute_difference_as_percent_of_the_mean_size": null, "mean_absolute_difference_in_changes_between_members_as_percent_of_their_mean_size": null}, "HSE06 against r²SCAN+rVV10": {"on_each_member's_sign": {"agree": 0, "disagree": 0, "too_close_to_tell": 3}, "on_each_pair's_order": {"agree": 0, "disagree": 0, "too_close_to_tell": 3}, "mean_difference": 0.0, "mean_absolute_difference_as_percent_of_the_mean_size": null, "mean_absolute_difference_in_changes_between_members_as_percent_of_their_mean_size": null}}}, {"quantity": "the polar phase's gap, in eV", "methods_and_checks": ["DFT, from structures that the learned potential PET-MAD proposed. Each semilocal functional has its own relaxations, and any other method is a single point on those of r²SCAN+rVV10. A film is a bulk cell, strained from its own composition's stress-free polar phase. The gap counts a defect's level. The nearest checks against measurements follow. The HSE06 gap, against a film of Hf0.5Zr0.5O2: 6% too high on 1 value (mark 10%). This met our marks."], "members": [{"member": "Hf0.5Zr0.5O2", "r²SCAN+rVV10": 4.18, "r²SCAN": 4.22, "PBEsol": 3.75, "LDA": 3.74, "HSE06": 5.31}, {"member": "HfO2", "r²SCAN+rVV10": 4.28, "r²SCAN": 4.33, "PBEsol": 3.83, "LDA": 3.83, "HSE06": 5.42}, {"member": "ZrO2", "note": "Its own record lists a doubt. Of two searches for the stress-free polar phase, before any neutral vacancy was added, the less distorted cell was kept, which lay 15% of the way to another phase or variant. The other, at 28%, was 20 meV per formula unit lower in r²SCAN+rVV10.", "r²SCAN+rVV10": 3.87, "r²SCAN": 3.93, "PBEsol": 3.45, "LDA": 3.45, "HSE06": 4.96}], "agreement": {"margin": 0.03, "all methods": {"on_each_member's_sign": {"agree": 3, "disagree": 0}, "on_each_pair's_order": {"agree": 3, "disagree": 0}}, "r²SCAN against r²SCAN+rVV10": {"on_each_member's_sign": {"agree": 3, "disagree": 0}, "on_each_pair's_order": {"agree": 3, "disagree": 0}, "mean_difference": 0.05, "mean_absolute_difference_as_percent_of_the_mean_size": 1.2, "mean_absolute_difference_in_changes_between_members_as_percent_of_their_mean_size": 4.9}, "PBEsol against r²SCAN+rVV10": {"on_each_member's_sign": {"agree": 3, "disagree": 0}, "on_each_pair's_order": {"agree": 3, "disagree": 0}, "mean_difference": -0.433, "mean_absolute_difference_as_percent_of_the_mean_size": 10.5, "mean_absolute_difference_in_changes_between_members_as_percent_of_their_mean_size": 7.3}, "LDA against r²SCAN+rVV10": {"on_each_member's_sign": {"agree": 3, "disagree": 0}, "on_each_pair's_order": {"agree": 3, "disagree": 0}, "mean_difference": -0.437, "mean_absolute_difference_as_percent_of_the_mean_size": 10.6, "mean_absolute_difference_in_changes_between_members_as_percent_of_their_mean_size": 7.3}, "HSE06 against r²SCAN+rVV10": {"on_each_member's_sign": {"agree": 3, "disagree": 0}, "on_each_pair's_order": {"agree": 3, "disagree": 0}, "mean_difference": 1.12, "mean_absolute_difference_as_percent_of_the_mean_size": 27.3, "mean_absolute_difference_in_changes_between_members_as_percent_of_their_mean_size": 12.2}}}, {"quantity": "the barrier to uniform reversal across the cation planes, in meV per formula unit", "methods_and_checks": ["DFT, from structures that the learned potential PET-MAD proposed. Each semilocal functional has its own relaxations, and any other method is a single point on those of r²SCAN+rVV10. A film is a bulk cell, strained from its own composition's stress-free polar phase. A barrier is its top over the starting state, so it leaves out the larger climb from any lower structure on the way. Barriers have no measured values. The nearest checks against measurements follow, for r²SCAN+rVV10. The steepest slope of a uniform reversal's energy against its polarisation, on the route where it's least, against the coercive fields along c of (111) HfO2 films with Ce, Y or Zr: 7.7 times as large on 5 values (mark 50%). This missed our marks. Films switch by nuclei and moving walls."], "members": [{"member": "Hf0.5Zr0.5O2", "note": "Its own record lists a doubt. In LDA, the reversed state of the route across the cation planes relaxed to a structure nearer to the tetragonal phase.", "r²SCAN+rVV10": 171.1, "r²SCAN": 178.6, "PBEsol": 167.5, "HSE06": 194.6}, {"member": "HfO2", "r²SCAN+rVV10": 184.2, "r²SCAN": 192.7, "PBEsol": 179.1, "LDA": 180.1, "HSE06": 206.1}, {"member": "ZrO2", "note": "No value, as the reversed state relaxed to a structure nearer to the tetragonal phase."}], "agreement": {"margin": 2.0, "all methods": {"on_each_member's_sign": {"agree": 2, "disagree": 0}, "on_each_pair's_order": {"agree": 1, "disagree": 0}}, "r²SCAN against r²SCAN+rVV10": {"on_each_member's_sign": {"agree": 2, "disagree": 0}, "on_each_pair's_order": {"agree": 1, "disagree": 0}, "mean_difference": 8.0, "mean_absolute_difference_as_percent_of_the_mean_size": 4.5, "mean_absolute_difference_in_changes_between_members_as_percent_of_their_mean_size": 7.6}, "PBEsol against r²SCAN+rVV10": {"on_each_member's_sign": {"agree": 2, "disagree": 0}, "on_each_pair's_order": {"agree": 1, "disagree": 0}, "mean_difference": -4.35, "mean_absolute_difference_as_percent_of_the_mean_size": 2.4, "mean_absolute_difference_in_changes_between_members_as_percent_of_their_mean_size": 11.5}, "HSE06 against r²SCAN+rVV10": {"on_each_member's_sign": {"agree": 2, "disagree": 0}, "on_each_pair's_order": {"agree": 1, "disagree": 0}, "mean_difference": 22.7, "mean_absolute_difference_as_percent_of_the_mean_size": 12.8, "mean_absolute_difference_in_changes_between_members_as_percent_of_their_mean_size": 12.2}}}, {"quantity": "the barrier on the lowest free path found, in meV per formula unit", "methods_and_checks": ["DFT, from structures that the learned potential PET-MAD proposed. Each semilocal functional has its own relaxations, and any other method is a single point on those of r²SCAN+rVV10. A film is a bulk cell, strained from its own composition's stress-free polar phase. A barrier is its top over the starting state, so it leaves out the larger climb from any lower structure on the way. On a free path the rows of atoms needn't reverse in step, so its barrier depends on the cell's size. The main method is r²SCAN+rVV10. The other methods have only the saddle that is highest in the main one. Barriers have no measured values. The nearest checks against measurements follow, for r²SCAN+rVV10. The steepest slope of a uniform reversal's energy against its polarisation, on the route where it's least, against the coercive fields along c of (111) HfO2 films with Ce, Y or Zr: 7.7 times as large on 5 values (mark 50%). This missed our marks. Films switch by nuclei and moving walls."], "members": [{"member": "Hf0.5Zr0.5O2", "note": "Not every route had a reversed state to search towards.", "r²SCAN+rVV10": 62.7, "r²SCAN": 65.4, "PBEsol": 61.3, "LDA": 62.6, "HSE06": 71.5}, {"member": "HfO2", "r²SCAN+rVV10": 36.6, "r²SCAN": 37.2, "PBEsol": 33.8, "LDA": 31.5, "HSE06": 34.5}, {"member": "ZrO2", "note": "No value, for a reason that its own record gives."}], "agreement": {"margin": 2.0, "all methods": {"on_each_member's_sign": {"agree": 2, "disagree": 0}, "on_each_pair's_order": {"agree": 1, "disagree": 0}}, "r²SCAN against r²SCAN+rVV10": {"on_each_member's_sign": {"agree": 2, "disagree": 0}, "on_each_pair's_order": {"agree": 1, "disagree": 0}, "mean_difference": 1.65, "mean_absolute_difference_as_percent_of_the_mean_size": 3.3, "mean_absolute_difference_in_changes_between_members_as_percent_of_their_mean_size": 8.0}, "PBEsol against r²SCAN+rVV10": {"on_each_member's_sign": {"agree": 2, "disagree": 0}, "on_each_pair's_order": {"agree": 1, "disagree": 0}, "mean_difference": -2.1, "mean_absolute_difference_as_percent_of_the_mean_size": 4.2, "mean_absolute_difference_in_changes_between_members_as_percent_of_their_mean_size": 5.4}, "LDA against r²SCAN+rVV10": {"on_each_member's_sign": {"agree": 2, "disagree": 0}, "on_each_pair's_order": {"agree": 1, "disagree": 0}, "mean_difference": -2.6, "mean_absolute_difference_as_percent_of_the_mean_size": 5.2, "mean_absolute_difference_in_changes_between_members_as_percent_of_their_mean_size": 19.2}, "HSE06 against r²SCAN+rVV10": {"on_each_member's_sign": {"agree": 2, "disagree": 0}, "on_each_pair's_order": {"agree": 1, "disagree": 0}, "mean_difference": 3.35, "mean_absolute_difference_as_percent_of_the_mean_size": 11.0, "mean_absolute_difference_in_changes_between_members_as_percent_of_their_mean_size": 41.8}}}, {"quantity": "the polarisation that reverses across the cation planes, in μC/cm²", "methods_and_checks": ["DFT, from structures that the learned potential PET-MAD proposed. Each semilocal functional has its own relaxations, and any other method is a single point on those of r²SCAN+rVV10. A film is a bulk cell, strained from its own composition's stress-free polar phase. The nearest checks against measurements follow, for r²SCAN+rVV10. The polarisation by the tetragonal route, against spontaneous ones inferred from Y-doped HfO2 films: 12% off on 3 values (mark 20%). This met our marks. That polarisation, against √3 times the remanent one of (111) HfO2 films with Ce, Y or Zr: 2.1 times as large on 5 values (mark 20%); the changes are 46% off; 2 of 2 go the right way. This missed our marks. A remanent value counts only the part of a film that is polar and switches."], "members": [{"member": "Hf0.5Zr0.5O2", "note": "Its own record lists a doubt. In LDA, the reversed state of the route across the cation planes relaxed to a structure nearer to the tetragonal phase.", "r²SCAN+rVV10": 70.7, "r²SCAN": 71.0, "PBEsol": 70.6}, {"member": "HfO2", "r²SCAN+rVV10": 70.3, "r²SCAN": 70.5, "PBEsol": 70.0, "LDA": 71.0}, {"member": "ZrO2", "note": "No value, as the reversed state relaxed to a structure nearer to the tetragonal phase."}], "agreement": {"margin": 0.3, "all methods": {"on_each_member's_sign": {"agree": 2, "disagree": 0}, "on_each_pair's_order": {"agree": 1, "disagree": 0}}, "r²SCAN against r²SCAN+rVV10": {"on_each_member's_sign": {"agree": 2, "disagree": 0}, "on_each_pair's_order": {"agree": 1, "disagree": 0}, "mean_difference": 0.25, "mean_absolute_difference_as_percent_of_the_mean_size": 0.4, "mean_absolute_difference_in_changes_between_members_as_percent_of_their_mean_size": 25.0}, "PBEsol against r²SCAN+rVV10": {"on_each_member's_sign": {"agree": 2, "disagree": 0}, "on_each_pair's_order": {"agree": 1, "disagree": 0}, "mean_difference": -0.2, "mean_absolute_difference_as_percent_of_the_mean_size": 0.3, "mean_absolute_difference_in_changes_between_members_as_percent_of_their_mean_size": 50.0}}}]}